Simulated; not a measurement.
{"formula": "Zr6Zn5Ga", "space_group": "Immm", "property": "surface energy and work function", "of": {"face": "(0 0 1)", "termination": "Zr2Zn2, with Zr2ZnGa at 2.36 Å beneath it as cut"}, "method": {"name": "r²SCAN on a slab", "program": "dft", "known_error": "In our r²SCAN tests, work functions were 0.2 eV too low on average and up to 0.7 (37 faces of 16 crystals), and five elements' mean surface energies within 21% of measurement; compounds' are untested."}, "notes": ["The surface stress is rough: in our test on one face of a metal, it went from 0.8 to 1.9 N/m with the mesh and the thickness.", "The cut breaks 25.5 Zr–Zn (2.85 to 2.88 Å), 12.7 Zn–Zn (3.28 Å) and 12.7 Zr–Zr (3.32 Å) bonds per nm², for the two new faces together.", "The slab is bare and stoichiometric. A learned potential (PET-OMat) chose its cut and starting positions, from which r²SCAN relaxed it. A reconstruction may have been missed, and no other thickness was tried."], "values": {"surface_energy_J_per_m2": 1.8, "work_function_eV": 4.13, "tensile_surface_stress_averaged_over_directions_N_per_m": 2.1, "outer_atoms_move_out_from_slab_middle_A": {"Zr": -0.02, "Zn": {"least": -0.04, "greatest": 0.17}}}, "structure": {"cell": {"a": 4.694, "b": 6.688, "c": 14.083}, "sites": [["Zr", "4g", 0, 0.2491, 0], ["Zr", "8l", 0, 0.2504, 0.3334], ["Zn", "2b", 0, 0.5, 0.5], ["Zn", "4i", 0, 0, 0.1671], ["Zn", "4j", 0.5, 0, 0.3302], ["Ga", "2c", 0.5, 0.5, 0]], "relaxed_in": "r²SCAN", "starting_structure": "a calculated one from the Alexandria database", "slab": {"atoms": 24, "thickness_A": 14.1, "surface_cell": {"a": 4.69, "b": 6.69, "gamma": 90.0}}}, "ground_state": {"method": "r²SCAN", "program": "dft", "energy_above_hull_meV_per_atom": 34, "magnetic_order": "none"}, "notes_on_the_results": {"notes": ["Another cut of this face gives 1.72 J/m², as the mean of its two sides."]}, "run_times": {"this_property": ["The learned potential PET-OMat, first guess at the structure, which DFT may not use (12 atoms): 8 s on 4 vCPUs (AMD EPYC).", "The learned potential PET-OMat, screening and relaxations of candidate slabs, 3 runs (at most 112 atoms): from 38 s (1 face) to 3.5 min (15 faces) on 16 vCPUs, summing to 4.9 min.", "r²SCAN relaxation in a fixed cell, 5 runs (cell with vacuum): from 36 s (24 atoms, 48 k-points, 7 steps) to 3.1 min (48 atoms, 20 k-points, 6 steps) on 16 vCPUs (Intel Xeon), summing to 8.2 min.", "r²SCAN single point, 9 runs: from 45 s (24 atoms, 108 k-points, cell with vacuum) to 2.7 min (48 atoms, 42 k-points, cell with vacuum) on 16 vCPUs (Intel Xeon), summing to 13 min.", "Together these used 7.1 vCPU-hours.", "These runs were for 5 cuts of its faces together."]}}